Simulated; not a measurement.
{"conductor": "Al3Sc (L12)", "space_group": "Pm-3m (221)", "shape": "a free-standing (100) film with both faces ending in Al", "atoms_in_the_bare_cut's_repeat": "Al8Sc2", "nominal_thickness_nm_at_r²SCAN's_lattice": 1.02, "series": ["The (100) films of Al3Sc (L12) with both faces ending in Al", "Conductors' bare films of about 1.15 nm in thickness"], "about": "The ballistic conductance counts the channels that are open along the current, with the atoms at rest. It's the most that this perfect periodic structure could pass, with ideal contacts, and isn't a resistivity: a real line conducts far less once it's longer than a mean free path, and roughness can scatter its surface's states most.", "method": "Plane-wave PAW DFT in VASP, in r²SCAN, PBEsol and RPBE, at 450 eV, with the datasets Al and Sc_sv, about 15 Å of vacuum and no dipole correction. The structure is r²SCAN's, and in PBEsol and RPBE it's scaled evenly to that method's own bulk volume, without being relaxed again. The self-consistent run, which gives the work function, has a Gaussian smearing of 0.06 eV, and k-points that span 60 Å or more. In its fixed potential we took the bands and their slopes at 498 k-points in r²SCAN, on a mesh that is 3 times as fine near the Fermi level. Our own script then continued each level linearly across its cell of that mesh, found the chemical potential at 300 K, and averaged the number of open channels over the electrons' energies. The bulk's values are calculated likewise, along the same direction. The nominal thickness is that of a layer that holds the conductor's atoms at the bulk's mean volume for an atom. The excess energy is at 0 K, over as much of the bulk crystal as its atoms make, with the rest as Al metal. That is a lower bound, as the conductor may form a richer compound before it can stand beside that element. 1 fΩ m² is 10⁻¹⁵ Ω m², and one quantum is 77.5 µS.", "structure_found_by": "It's a flat cut through the crystal. It keeps r²SCAN's bulk lattice along its plane, in the shortest repeat. PBEsol relaxed all its atoms, both as cut and from a shaken start with no symmetry. The shaken one ended no lower, to within 5 meV, so r²SCAN then relaxed the other. Longer repeats and other packings weren't searched, so it needn't be the lowest form, and a real film might reconstruct or break up. r²SCAN's relaxation has 0.1 eV of smearing, and k-points that span 40 Å or more. With those it also tried a start with parallel moments and one with mixed signs. No moment of 0.1 μB stayed that lowers the cell by 3 meV, so the final runs start with no spin.", "tests": "Our sums gave free electrons' exact conductance within 1% in one, two and three dimensions, but they can miscount at a node or a small gap, usually upwards, unless the mesh there is very fine. Several metals' bulk conductances are within about 1% of those that a second code, our DFT code, gave by another method, and CoSi's and CuAl2's within 3%. A finer mesh moved most tested bulks' by at most about 1%. In seven films, of Cu, Ru, Mo, NiAl, MoP, CoSi and NbAs, a cutoff of 600 eV, 5 Å more vacuum, denser k-points or a finer mesh for the bands moved r²SCAN's conductance by at most 1.1%, its excess energy by 0.4% and its work function by 0.03 eV (0.7%). ", "lab_check": "The conductance hasn't been checked against measurements. The work functions missed our check, on 24 clean faces of ten elements, in films of 1.5 nm or more, against Derry, Kern and Worth's recommended values (as arXiv:1902.07811 quotes them). On average r²SCAN's were 0.28 eV (5.9%) off, PBEsol's 0.20 eV (4.2%) and RPBE's 0.41 eV (8.7%), mostly too low, where our mark was 5%. Their changes between faces were 38 to 43% off, against a mark of 35%, though about 89% had the right sign.", "results": {"r²SCAN": {"ballistic_conductance_along": {"[010]": {"in_quanta_of_2e2_over_h_per_nm_of_width": 6.93, "per_area_of_the_cross_section_per_fOhm_m2": 0.525, "the_bulk's_per_fOhm_m2": 0.581, "over_the_bulk's": 0.905, "quanta_with_the_chemical_potential_shifted_by_eV": {"-0.2": 6.07, "-0.1": 5.62, "+0.1": 8.12, "+0.2": 8.82}, "conductivity_over_the_bulk's_if_all_states_had_one_lifetime": 0.833}, "[011]": {"in_quanta_of_2e2_over_h_per_nm_of_width": 7.01, "per_area_of_the_cross_section_per_fOhm_m2": 0.532, "the_bulk's_per_fOhm_m2": 0.571, "over_the_bulk's": 0.931, "quanta_with_the_chemical_potential_shifted_by_eV": {"-0.2": 6.09, "-0.1": 5.7, "+0.1": 8.22, "+0.2": 9.09}, "conductivity_over_the_bulk's_if_all_states_had_one_lifetime": 0.833}}, "density_of_states_at_the_chemical_potential_per_eV_and_atom_of_the_conductor": 0.321, "the_bulk's_density_of_states": 0.291, "work_function_eV": 4.39, "excess_energy_eV_per_atom": 0.284, "excess_energy_per_nominal_surface_J_m2": 1.36}, "PBEsol": {"lengths_scaled_by": 0.9967, "ballistic_conductance_along": {"[010]": {"in_quanta_of_2e2_over_h_per_nm_of_width": 6.85, "per_area_of_the_cross_section_per_fOhm_m2": 0.521, "the_bulk's_per_fOhm_m2": 0.584, "over_the_bulk's": 0.891, "quanta_with_the_chemical_potential_shifted_by_eV": {"-0.2": 6.46, "-0.1": 5.64, "+0.1": 8.09, "+0.2": 8.91}, "conductivity_over_the_bulk's_if_all_states_had_one_lifetime": 0.818}, "[011]": {"in_quanta_of_2e2_over_h_per_nm_of_width": 6.96, "per_area_of_the_cross_section_per_fOhm_m2": 0.529, "the_bulk's_per_fOhm_m2": 0.576, "over_the_bulk's": 0.918, "quanta_with_the_chemical_potential_shifted_by_eV": {"-0.2": 6.44, "-0.1": 5.71, "+0.1": 8.21, "+0.2": 9.17}, "conductivity_over_the_bulk's_if_all_states_had_one_lifetime": 0.818}}, "density_of_states_at_the_chemical_potential_per_eV_and_atom_of_the_conductor": 0.337, "the_bulk's_density_of_states": 0.31, "work_function_eV": 4.38, "excess_energy_eV_per_atom": 0.283, "excess_energy_per_nominal_surface_J_m2": 1.36}, "RPBE": {"lengths_scaled_by": 1.0122, "ballistic_conductance_along": {"[010]": {"in_quanta_of_2e2_over_h_per_nm_of_width": 7.19, "per_area_of_the_cross_section_per_fOhm_m2": 0.538, "the_bulk's_per_fOhm_m2": 0.574, "over_the_bulk's": 0.938, "quanta_with_the_chemical_potential_shifted_by_eV": {"-0.2": 7.34, "-0.1": 6.08, "+0.1": 8.31, "+0.2": 8.66}, "conductivity_over_the_bulk's_if_all_states_had_one_lifetime": 0.864}, "[011]": {"in_quanta_of_2e2_over_h_per_nm_of_width": 7.23, "per_area_of_the_cross_section_per_fOhm_m2": 0.542, "the_bulk's_per_fOhm_m2": 0.562, "over_the_bulk's": 0.965, "quanta_with_the_chemical_potential_shifted_by_eV": {"-0.2": 7.26, "-0.1": 6.12, "+0.1": 8.41, "+0.2": 8.99}, "conductivity_over_the_bulk's_if_all_states_had_one_lifetime": 0.864}}, "density_of_states_at_the_chemical_potential_per_eV_and_atom_of_the_conductor": 0.356, "the_bulk's_density_of_states": 0.328, "work_function_eV": 4.27, "excess_energy_eV_per_atom": 0.243, "excess_energy_per_nominal_surface_J_m2": 1.14}}, "agreement_on_the_conductance_per_area": {"[010]": {"range_across_methods_as_percent_of_their_mean": 3, "it_is": "below the bulk's in every method"}, "[011]": {"range_across_methods_as_percent_of_their_mean": 2, "it_is": "below the bulk's in every method"}}, "inside_the_film": {"about": "In r²SCAN. The shares of the conductance along [010] weigh each state by its projections on the atoms' spheres, which favour d orbitals.", "layers": 5, "spacings_of_the_top_layers_in_the_bulk_and_here_A": [[2.043, 2.062], [2.043, 2.066], [2.043, 2.066]], "percent_of_the_conductance_by_layer_from_the_top": [["Al2", 15.5], ["AlSc", 30.3], ["Al2", 8.4], ["AlSc", 30.3], ["Al2", 15.5]]}, "structure_in_r²SCAN": {"repeat_A": [[4.0866, 0.0, 0.0], [0.0, 4.0866, 0.0]], "currents'_directions": {"[010]": [1.0, 0.0, 0.0], "[011]": [0.707, 0.707, 0.0]}, "atoms_A": [["Al", 2.043, 4.087, 7.472], ["Al", 0.0, 2.043, 7.472], ["Al", 2.043, 2.043, 9.512], ["Sc", 0.0, 4.087, 9.555], ["Al", 2.043, 4.087, 11.6], ["Al", 0.0, 2.043, 11.6], ["Al", 2.043, 2.043, 13.688], ["Sc", 0.0, 4.087, 13.645], ["Al", 2.043, 4.087, 15.728], ["Al", 0.0, 2.043, 15.728]]}, "run_times": ["r²SCAN relaxation of a bulk crystal, in VASP, 3 runs (1 to 4 atoms): 12 to 28 s each on 16 vCPUs (AMD EPYC).", "r²SCAN bands of a bulk crystal, in VASP (4 atoms): 249 s on 32 vCPUs (Intel Xeon).", "PBEsol relaxation of a bulk crystal, in VASP, 4 runs (1 to 4 atoms): 6 to 19 s each on 16 vCPUs (AMD EPYC).", "PBEsol bands of a bulk crystal, in VASP (4 atoms): 132 s on 32 vCPUs (AMD EPYC).", "RPBE relaxation of a bulk crystal, in VASP, 4 runs (1 to 4 atoms): 6 to 17 s each on 16 vCPUs (AMD EPYC).", "RPBE bands of a bulk crystal, in VASP (4 atoms): 50 s on 32 vCPUs (AMD EPYC).", "PBEsol relaxation of a film, in VASP, 2 runs (10 atoms): 100 to 198 s each on 16 vCPUs (AMD EPYC).", "r²SCAN relaxation of a film, in VASP (10 atoms): 223 s on 16 vCPUs (AMD EPYC).", "r²SCAN single point of a film, in VASP, 2 runs (10 atoms): 186 to 194 s each on 16 vCPUs (AMD EPYC, Intel Xeon).", "r²SCAN bands of a film, in VASP (10 atoms): 2,271 s on 16 vCPUs (AMD EPYC).", "r²SCAN single point of a bulk crystal, in VASP, 2 runs (1 to 4 atoms): 20 to 131 s each on 16 vCPUs (AMD EPYC).", "PBEsol bands of a film, in VASP (10 atoms): 917 s on 16 vCPUs (AMD EPYC).", "PBEsol single point of a bulk crystal, in VASP, 2 runs (1 to 4 atoms): 5 to 25 s each on 16 vCPUs (AMD EPYC).", "RPBE bands of a film, in VASP (10 atoms): 976 s on 16 vCPUs (AMD EPYC).", "RPBE single point of a bulk crystal, in VASP, 2 runs (1 to 4 atoms): 37 to 124 s each on 16 vCPUs (AMD EPYC)."]}